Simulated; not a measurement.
{"molecule": "Pt(MeCp)Me", "what": "The cross section and rate for the ionisation of methyl(methylcyclopentadienyl)platinum by electrons, with its polarisability, in the gas", "formula": "C7H10Pt", "ligands": {"MeCp": "methylcyclopentadienyl", "Me": "methyl"}, "about": "Each species is calculated as one molecule in vacuum, in its lowest form found. Molecules are chosen to fill series, and some have never been made.", "series": ["The ions of M(MeCp)Me, in the gas", "The ions of Pt(MeCp)Meₙ, in the gas"], "method": {"structure": "The lowest form found of the neutral, a singlet, from starts that the learned potential OrbMol-v2 proposed. It was relaxed in ωB97X-D3(BJ), in PySCF.", "cross_section": "The binary-encounter-Bethe (BEB) model of Kim and Rudd (Phys. Rev. A 50, 3954), a formula with no fitted constant, on the binding and kinetic energies of Hartree–Fock orbitals from PySCF 2.15.1. Those are in def2-TZVP. The level with the largest share (91%) of the orbital that ωB97X-D3(BJ)'s ion lacks is moved to ωB97M-V's vertical ionisation energy, as is any that lies above that, and the others keep Hartree–Fock's energies, which are often too deep. The rates depend strongly on those levels, so they're rougher than the peak. It's the total over all the ions that a collision gives, but leaves out excitation followed by autoionisation. Orbitals of like energies are listed together. Atoms beyond Ne have that basis uncontracted, and SBKJC core potentials, after Huo and Kim (Chem. Phys. Lett. 319, 576). Ionisation from those cores is left out.", "on_G₀W₀'s_levels": "The same sum, on ωB97X-D3(BJ)'s orbitals in that basis, with their binding energies from PySCF's G₀W₀ (density-fitted, by analytic continuation), and with no level moved. Each estimates a band of the photoelectron spectrum, without spin–orbit coupling, though beyond about 20 eV a real band often breaks up into satellites. Levels that DFT puts deeper than 40 eV only keep DFT's energies, and are marked so. A level's make-up is Löwdin's, in the free atoms' orbitals.", "dipole_and_polarisability": "ωB97M-V without its VV10 term, in PySCF, with all electrons in x2c-TZVPPall and diffuse functions. The polarisability is the electronic part alone, from the dipole in small static fields."}, "checks_against_measurements": ["On 1 measured peak cross section of a transition metal's compound, BEB on Hartree–Fock's levels is off by 0.30 Å² (2.0%), but that is too few to judge. BEB on G₀W₀'s levels is off by 9.7%.", "The rates, and the cross sections away from the peak, aren't checked.", "On 23 measured first photoelectron bands of transition metals' compounds (mostly closed shells), G₀W₀ is off by a mean of 0.25 eV (2.6%) and at most 0.7 eV, which passes the limit of 5% that was set beforehand. Their deeper levels aren't checked.", "On 16 measured polarisabilities (of hydrides, halides, three metallocenes and OsO4), ωB97M-V is off by a mean of 0.31 Å³ (3.6%), which passes the limit of 6% that was set beforehand, as do its trends. It had no case like this one, so this counts as unchecked."], "doubts": ["Some of these results are doubtful; see the notes after them."], "vertical_ionisation_energy_eV": {"ωB97M-V": 7.47, "PBE0-D3(BJ)": 7.33, "r²SCAN-D4": 7.24, "B2GP-PLYP-D3(BJ)": 7.45, "CCSD(T)": 7.58}, "Hartree–Fock_orbitals_[binding_eV,kinetic_eV,electrons]": [[7.9, 39.4, 2, "moved to the ionisation energy"], [8.6, 33.9, 2], [10.7, 55.4, 4], [11.3, 55.8, 4], [12.2, 42.2, 2], [13.8, 35.2, 2], [13.9, 28.1, 2], [14.3, 32.2, 4], [14.6, 35.1, 2], [14.9, 33.2, 2], [15.8, 29.4, 4], [16.3, 29.7, 2], [18.7, 31.1, 2], [20.3, 34.3, 4], [24.2, 33.4, 2], [24.3, 38.7, 2], [26.8, 42.0, 2], [27.7, 37.7, 2], [32.1, 37.9, 2], [70.2, 63.7, 6], [120.2, 48.9, 2], [305.8, 435.9, 14]], "BEB_cross_section_Å²": {"8 eV": 0.118, "10 eV": 0.847, "12 eV": 1.93, "15 eV": 4.22, "20 eV": 9.03, "30 eV": 16.0, "50 eV": 21.7, "70 eV": 22.9, "100 eV": 22.3, "200 eV": 17.8, "500 eV": 10.5, "1000 eV": 6.37}, "its_peak": {"eV": 74, "Å²": 22.9}, "BEB_rate_coefficient_for_Maxwellian_electrons_m³_per_s": {"kT = 2 eV": {"value": 1.1e-15, "with_the_methods'_highest_and_lowest_ionisation_energies": [1.1e-15, 1.2e-15]}, "kT = 3 eV": {"value": 6.6e-15, "with_the_methods'_highest_and_lowest_ionisation_energies": [6.5e-15, 7e-15]}, "kT = 5 eV": {"value": 3.6e-14, "with_the_methods'_highest_and_lowest_ionisation_energies": [3.5e-14, 3.7e-14]}, "kT = 10 eV": {"value": 1.7e-13, "with_the_methods'_highest_and_lowest_ionisation_energies": [1.7e-13, 1.7e-13]}}, "on_G₀W₀'s_levels": {"G₀W₀_levels_[binding_eV,kinetic_eV,electrons,make-up]": [[7.4, 45.7, 2, "50% C 2p, 38% Pt 5d"], [8.2, 38.9, 2, "56% C 2p, 30% Pt 5d"], [8.6, 60.5, 2, "88% Pt 5d"], [9.0, 57.0, 2, "78% Pt 5d"], [9.6, 50.6, 2, "62% Pt 5d, 32% C 2p"], [10.0, 46.2, 2, "49% C 2p, 44% Pt 5d"], [11.3, 43.1, 2, "53% C 2p, 36% Pt 5d"], [12.8, 34.8, 4, "69% C 2p, 21% H 1s"], [13.2, 31.0, 4, "64% C 2p, 27% H 1s"], [13.2, 34.2, 2, "72% C 2p, 20% H 1s"], [13.6, 32.3, 2, "67% C 2p, 23% H 1s"], [14.6, 30.6, 4, "62% C 2p, 29% H 1s"], [15.0, 28.1, 2, "73% C 2p"], [16.9, 32.4, 2, "59% C 2p, 22% H 1s"], [18.1, 34.7, 4, "51% C 2p, 22% H 1s"], [21.1, 34.4, 2, "52% C 2s, 40% H 1s"], [21.2, 39.6, 2, "45% C 2s, 30% C 2p"], [22.9, 42.7, 2, "55% C 2s, 29% C 2p"], [24.0, 38.5, 2, "57% C 2s, 23% C 2p"], [27.1, 38.5, 2, "65% C 2s, 24% C 2p"], [62.6, 64.4, 6, "99% Pt 5p", "DFT's"], [108.4, 50.2, 2, "97% Pt 5s", "DFT's"], [279.9, 435.5, 14, "99% C 1s", "DFT's"]], "BEB_cross_section_Å²": {"8 eV": 0.122, "10 eV": 1.24, "12 eV": 2.98, "15 eV": 6.19, "20 eV": 12.0, "30 eV": 20.0, "50 eV": 26.0, "70 eV": 27.0, "100 eV": 26.0, "200 eV": 20.4, "500 eV": 11.9, "1000 eV": 7.22}, "its_peak": {"eV": 70, "Å²": 27.0}, "BEB_rate_coefficient_for_Maxwellian_electrons_m³_per_s": {"kT = 2 eV": 1.6e-15, "kT = 3 eV": 9.4e-15, "kT = 5 eV": 4.8e-14, "kT = 10 eV": 2.1e-13}, "agreement": "Its first level, at 7.41 eV, is 2% below ωB97M-V's vertical ionisation energy without its spin–orbit shift. Its peak is 18% above that on Hartree–Fock's levels, and its rate at kT = 3 eV is 42% above theirs."}, "in_ωB97M-V": {"dipole_moment_D": 1.47, "mean_polarisability_Å³": 18.0}, "atoms_in_ωB97X-D3(BJ)_Å": "Pt 0.000 0.000 0.000; C -1.447 0.771 1.383; C -0.227 1.588 1.314; C 0.751 1.776 2.439; C -0.471 2.615 0.261; C -1.600 2.261 -0.411; C -2.143 1.032 0.195; H -1.716 0.071 2.174; H 1.741 2.055 2.050; H 0.405 2.581 3.110; H 0.858 0.853 3.025; H 0.209 3.436 0.032; H -2.004 2.741 -1.304; H -3.065 0.540 -0.118; C 1.929 -0.572 -0.152; H 2.629 0.239 -0.409; H 1.923 -1.299 -0.996; H 2.309 -1.106 0.734", "notes_on_the_results": {"doubts": ["The triplet of Pt(MeCp)Me lies too close to its singlet to be sure of its spin."]}, "run_times": ["ωB97X-D3(BJ) relaxations of a neutral species, with its vibrations, and its single points in four functionals and with spin–orbit coupling, and its ions at that structure, its Hartree–Fock orbitals and its dipole in small fields, in PySCF (18 atoms): 1,249 s on 8 vCPUs (AMD EPYC).", "ωB97X-D3(BJ) single points of a neutral and its cation, with the neutral's Hartree–Fock orbitals and G0W0 levels, in PySCF (18 atoms): 117 s on 8 vCPUs (AMD EPYC)."]}